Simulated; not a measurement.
{"formula": "Hf6SnBi", "space_group": "Pm-3", "property": "plasma frequency and Fermi velocity", "method": {"name": "r²SCAN", "program": "The DFT code and BoltzTraP2 26.3.1", "known_error": "In our tests on 28 metals, its plasma frequencies missed the measured ones by 13% in the median and were mostly too high, most of all in the magnets Fe and FeSn, at 1.7 and 2.6 times the measured."}, "notes": ["BoltzTraP2 interpolated the bands from 232 irreducible k-points. The sums over the Fermi surface are at 300 K, without spin–orbit coupling. The plasma frequency is Drude's, unscreened. All electrons are taken to have one mean free path λ, which isn't calculated. Correlations that make electrons heavier are left out."], "values": {"plasma_frequency_eV": 3.91, "rms_fermi_velocity_1e5_m_per_s": 3.24, "resistivity_times_mean_free_path_1e-16_ohm_m2": 11.2}, "structure": {"cell": {"a": 5.598}, "sites": [["Hf", "6f", 0.2476, 0, 0.5], ["Sn", "1a", 0, 0, 0], ["Bi", "1b", 0.5, 0.5, 0.5]], "relaxed_in": "r²SCAN", "starting_structure": "a calculated one from the Alexandria database"}, "ground_state": {"method": "r²SCAN", "program": "dft", "energy_above_hull_meV_per_atom": 75, "magnetic_order": "none"}, "notes_on_the_results": {"notes": ["On their own k-mesh, these sums have 1.22 states per eV and atom at the Fermi level.", "The remaining notes are on the crystal's structure and ground state.", "The crystal's relaxation began in space group R-3 with 8 atoms in the primitive cell, and ended within 0.03 Å of the higher symmetry of space group Pm-3."]}, "run_times": {"this_property": ["r²SCAN single point with band energies (8 atoms, 250 k-points, bands at 78 k-points): 48 s on 4 vCPUs (Intel Xeon).", "r²SCAN single point with band energies, 2 runs (8 atoms, 250 k-points): 28 s (bands at 232 k-points) and 29 s (bands at 320 k-points) on 16 vCPUs (Intel Xeon).", "BoltzTraP2, band interpolation and Boltzmann transport, 2 runs (8 atoms, 6 bands): 3 s (78 irreducible k-points) and 4 s (232 irreducible k-points) on 4 vCPUs (Intel Xeon).", "Together these used 19 vCPU-minutes."]}}